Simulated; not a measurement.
{"formula": "NaSc4F12", "space_group": "I4/mmm", "property": "magnetic ground state among collinear orders", "method": {"name": "r²SCAN", "program": "dft", "known_error": "On oxides and halides that come out as metals without a U in our tests, it told rightly whether a magnet has a net moment or is an antiferromagnet in 25 of 44, and gave moments to 32 of 38 that have no magnetic order. Its competing phases and elements may have used any of our builds. Put on one zero, their energies agreed within 0.13 meV per atom in nine of ten, but about one magnetic run in fifty ended in another state."}, "notes": ["The moments are spins alone, and a site's is that within a sphere whose radius is about 0.4 of its atom's shortest bond.", "The polarisation is averaged over about 0.1 eV.", "Without a U, r²SCAN can turn an insulating oxide or halide with moments into a metal.", "r²SCAN can give a metal moments that are too large, or that the real one lacks, and can choose the wrong order."], "caution": "Some of these results are doubtful; see the notes after them.", "values": {"magnetic_order": "ferromagnetic", "kind_of_order_is_decided_in_this_method": false, "net_moment_μB_per_formula_unit": 1.0, "magnetisation_T": 0.046, "site_moments_μB": {"Sc": 0.16}, "spin_polarisation_at_fermi_level_percent": 99, "whole_band_gap_of_the_insulating_spin_eV": 7.8, "list_of_orders": [{"order": "parallel spins", "energy_meV_per_magnetic_atom": 0}, {"order": "spins opposed in all of the Sc–Sc pairs at 3.94 Å", "energy_meV_per_magnetic_atom": 0.4}, {"order": "no moments", "energy_meV_per_magnetic_atom": 17.1}]}, "structure": {"cell": {"a": 8.039, "c": 7.874}, "sites": [["Na", "2a", 0, 0, 0], ["Sc", "8f", 0.25, 0.25, 0.25], ["F", "8h", 0.2931, 0.2931, 0], ["F", "16n", 0, 0.2435, 0.1944]], "relaxed_in": "r²SCAN", "starting_structure": "a calculated one from the Alexandria database"}, "ground_state": {"method": "r²SCAN", "program": "dft", "energy_above_hull_meV_per_atom": 39}, "notes_on_the_results": {"notes": ["By their coarse meshes of k-points, the list's energies can be several meV off.", "The magnetic order is undecided, since the lowest states are too close to rank with confidence. One of them has opposed spins and no net moment, and the values are for another. The pairs that F bridges at over 140° are Sc–F–Sc at 3.94 Å (152°) and 4.02 Å (155°).", "No state is clearly lower than this one, of those found from nine collinear starts. The list's distances and energies, per Sc, are from rougher runs with fewer k-points, on the structure relaxed from parallel spins. With the full k-points, and relaxed only where that promised a gain, the best other state lies 0.1 meV per Sc lower. That is so slight that parallel spins are shown by convention.", "The ground state's Fermi level lies about 0.4 eV above a gap of about 7.2 eV, with 1 electron between them for every 17 atoms. It is a half-metal, with its gap in the minority spin."]}}